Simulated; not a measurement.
{"series": "Permittivity and gap: perovskite SrZrO₃ with 2 M for Zr and 1 Sr vacancy in 8 formula units, in the lowest arrangement found, stress-free", "what_changes": "M", "about": "These values are gathered from the members' own records, and the series may have further members that aren't given here. A pair of members is compared in the methods that have both. The methods disagree on it if two put it in opposite orders, each by more than any stated margin, and it's otherwise too close to tell if one is within that margin. Signs are counted likewise. A percentage is null where the mean size is within the margin. Agreement between methods doesn't show that they're right.", "quantities": [{"quantity": "1000 over the mean static permittivity", "methods_and_checks": ["DFT in VASP at 0 K, in small ordered cells, from structures that the learned potential PET-MAD proposed. Each functional has its own relaxations. A ferroelectric cell's permittivity is that of one frozen domain. So a dopant or strain that makes it more polar can lower it here, and yet raise it at room temperature, by bringing the Curie point nearer. No such permittivity has a check against measurements. Of the checks against measurements that bear on such cells, r²SCAN+rVV10 passed 2 and missed 1, as the members' records say. It missed the check of changes with doping and alloying. A doped cell is one arrangement in one shape of cell, either of which can decide the sign of a change."], "members": [{"member": "Nb", "note": "By formal charges, its ions' shifts give a polarisation in µC/cm² of 4.7 in r²SCAN+rVV10, 5.3 in PBEsol and 5.3 in the LDA. Its own record lists a doubt.", "r²SCAN+rVV10": 18.6, "PBEsol": 17.1, "LDA": 21.5}, {"member": "Ta", "note": "By formal charges, its ions' shifts give a polarisation in µC/cm² of 3.7 in r²SCAN+rVV10, 4.3 in PBEsol and 4.6 in the LDA. Its own record lists a doubt.", "r²SCAN+rVV10": 24.0, "PBEsol": 21.8, "LDA": 25.8}], "agreement": {"margin": 0.4, "all methods": {"on_each_member's_sign": {"agree": 2, "disagree": 0}, "on_each_pair's_order": {"agree": 1, "disagree": 0}}, "PBEsol against r²SCAN+rVV10": {"on_each_member's_sign": {"agree": 2, "disagree": 0}, "on_each_pair's_order": {"agree": 1, "disagree": 0}, "mean_difference": -1.85, "mean_absolute_difference_as_percent_of_the_mean_size": 8.7, "mean_absolute_difference_in_changes_between_members_as_percent_of_their_mean_size": 13.0}, "LDA against r²SCAN+rVV10": {"on_each_member's_sign": {"agree": 2, "disagree": 0}, "on_each_pair's_order": {"agree": 1, "disagree": 0}, "mean_difference": 2.35, "mean_absolute_difference_as_percent_of_the_mean_size": 11.0, "mean_absolute_difference_in_changes_between_members_as_percent_of_their_mean_size": 20.4}}}, {"quantity": "the permittivity between fields of ±1 MV/cm along the most polarisable axis", "methods_and_checks": ["DFT in VASP at 0 K, in small ordered cells, from structures that the learned potential PET-MAD proposed. Each functional has its own relaxations. For such cells it has no check against measurements. A doped cell is one arrangement in one shape of cell, either of which can decide the sign of a change."], "members": [{"member": "Nb", "note": "Its own record lists a doubt.", "r²SCAN+rVV10": 54.1, "PBEsol": 59.2, "LDA": 47.1}, {"member": "Ta", "note": "Its own record lists a doubt.", "r²SCAN+rVV10": 42.4, "PBEsol": 47.0, "LDA": 39.8}], "agreement": {"margin": 1.4, "all methods": {"on_each_member's_sign": {"agree": 2, "disagree": 0}, "on_each_pair's_order": {"agree": 1, "disagree": 0}}, "PBEsol against r²SCAN+rVV10": {"on_each_member's_sign": {"agree": 2, "disagree": 0}, "on_each_pair's_order": {"agree": 1, "disagree": 0}, "mean_difference": 4.85, "mean_absolute_difference_as_percent_of_the_mean_size": 10.1, "mean_absolute_difference_in_changes_between_members_as_percent_of_their_mean_size": 4.3}, "LDA against r²SCAN+rVV10": {"on_each_member's_sign": {"agree": 2, "disagree": 0}, "on_each_pair's_order": {"agree": 1, "disagree": 0}, "mean_difference": -4.8, "mean_absolute_difference_as_percent_of_the_mean_size": 9.9, "mean_absolute_difference_in_changes_between_members_as_percent_of_their_mean_size": 37.6}}}, {"quantity": "the gap, in eV", "methods_and_checks": ["DFT in VASP at 0 K, in small ordered cells, from structures that the learned potential PET-MAD proposed. Each functional has its own relaxations, but for the hybrids and any G₀W₀, which are on the r²SCAN+rVV10 structures. Of the checks against measurements that bear on such cells, HSE06 passed 1 and missed none, as the members' records say. A doped cell is one arrangement in one shape of cell, either of which can decide the sign of a change."], "members": [{"member": "Nb", "note": "Its own record lists a doubt.", "r²SCAN+rVV10": 3.56, "PBEsol": 3.09, "LDA": 3.14, "HSE06": 4.6, "dielectric-dependent hybrid": 4.95}, {"member": "Ta", "note": "Its own record lists a doubt.", "r²SCAN+rVV10": 3.91, "PBEsol": 3.37, "LDA": 3.4, "HSE06": 4.95, "dielectric-dependent hybrid": 5.34}], "agreement": {"margin": 0.02, "all methods": {"on_each_member's_sign": {"agree": 2, "disagree": 0}, "on_each_pair's_order": {"agree": 1, "disagree": 0}}, "PBEsol against r²SCAN+rVV10": {"on_each_member's_sign": {"agree": 2, "disagree": 0}, "on_each_pair's_order": {"agree": 1, "disagree": 0}, "mean_difference": -0.505, "mean_absolute_difference_as_percent_of_the_mean_size": 13.5, "mean_absolute_difference_in_changes_between_members_as_percent_of_their_mean_size": 20.0}, "LDA against r²SCAN+rVV10": {"on_each_member's_sign": {"agree": 2, "disagree": 0}, "on_each_pair's_order": {"agree": 1, "disagree": 0}, "mean_difference": -0.465, "mean_absolute_difference_as_percent_of_the_mean_size": 12.4, "mean_absolute_difference_in_changes_between_members_as_percent_of_their_mean_size": 25.7}, "HSE06 against r²SCAN+rVV10": {"on_each_member's_sign": {"agree": 2, "disagree": 0}, "on_each_pair's_order": {"agree": 1, "disagree": 0}, "mean_difference": 1.04, "mean_absolute_difference_as_percent_of_the_mean_size": 27.8, "mean_absolute_difference_in_changes_between_members_as_percent_of_their_mean_size": 0.0}, "dielectric-dependent hybrid against r²SCAN+rVV10": {"on_each_member's_sign": {"agree": 2, "disagree": 0}, "on_each_pair's_order": {"agree": 1, "disagree": 0}, "mean_difference": 1.41, "mean_absolute_difference_as_percent_of_the_mean_size": 37.8, "mean_absolute_difference_in_changes_between_members_as_percent_of_their_mean_size": 11.4}}}]}